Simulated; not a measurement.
{"formula": "AcGa2BO6", "space_group": "C2/c", "property": "orbital make-up of the electronic states", "method": {"name": "r²SCAN, with Löwdin's projections of the states", "program": "our DFT code", "known_error": "In our tests on 61 crystals, our DFT code and VASP agreed within 0.05 eV on a centre and 1 point on a share nine times in ten, but another choice of orbitals often changes a share by 10 to 60% of itself, and typically moves a centre by 0.1 eV, or by 0.3 for an early metal's d and 0.7 for a metal's p."}, "notes": ["Our DFT code projects the states on free atoms' orbitals, made orthogonal by Löwdin's method, and our own script averages over energy, so counts and shares are approximate.", "A shell's centre is the mean energy of the middle 80% of its filled states, over all its element's atoms, and its marks are the means around their 10% and 90% points. Its count includes its share of the bonds, so a formally empty shell has one too.", "What a shell has below the lowest energy that is counted, as in the 2s bands of N, O and F, is left out, so its count can be short.", "Energies are from the valence-band top, and states are counted down to −12 eV, or −17 for Ga 4s. A shell may have gaps between its marks, so its centre is a mean and needn't be a level. Weight in a distant band can pull a mark far out, and the centre too.", "The shares of the highest filled and the lowest empty state are means over any states that are degenerate with them. Those within 0.3 eV can differ, since a flatter band nearby can outweigh that state.", "The d shell of Ac is wide enough to take in part of the neighbours' states, so its weight in the filled states can be too high.", "The f shell of Ac is empty in the free atom, so its count is mixed in from other states, and its weight in the filled states depends much on the projection.", "The values leave out spin–orbit coupling.", "The remaining notes are on the crystal's structure and ground state.", "The gap in r²SCAN is typically 20 to 30% too narrow, by our tests."], "caution": "Some of these results are doubtful; see the notes after them.", "values": {"filled_shells": {"Ga 4s": {"electrons_per_atom": 0.5, "centre_eV": -5.55, "lower_mark_eV": -7.5, "upper_mark_eV": -2.8}, "Ga 4p": {"electrons_per_atom": 0.8, "centre_eV": -3.15, "lower_mark_eV": -5.8, "upper_mark_eV": -1.4}, "Ac 6d": {"electrons_per_atom": 1.0, "centre_eV": -2.2, "lower_mark_eV": -5.2, "upper_mark_eV": -0.6}, "Ac 5f": {"electrons_per_atom": 0.4, "centre_eV": -2.03, "lower_mark_eV": -6.0, "upper_mark_eV": -0.3}, "B 2p": {"electrons_per_atom": 1.0, "centre_eV": -4.69, "lower_mark_eV": -6.3, "upper_mark_eV": -2.8}, "O 2p": {"electrons_per_atom": 4.9, "centre_eV": -2.07, "lower_mark_eV": -5.7, "upper_mark_eV": -0.3}}, "shares_within_0.3_eV_of_the_valence_band_top_percent": {"O 2p": 94, "Ac 5f": 1, "Ac 6d": 1, "the rest": 3}, "shares_within_0.3_eV_of_the_conduction_band_bottom_percent": {"Ga 4s": 28, "O 2p": 10, "Ga 4p": 8, "Ac 6d": 2, "Ac 5f": 1, "the rest": 51}, "shares_of_the_highest_filled_state_percent": {"O 2p": 95, "Ac 5f": 1, "Ac 6d": 1, "the rest": 3}, "shares_of_the_lowest_empty_state_percent": {"Ga 4s": 28, "O 2p": 7, "Ga 4p": 6, "Ac 6d": 2, "Ac 5f": 1, "the rest": 56}}, "structure": {"cell": {"a": 10.758, "b": 9.036, "c": 6.256, "beta": 121.24}, "sites": [["Ga", "8f", 0.2047, 0.0693, 0.1245], ["Ac", "4e", 0, 0.3222, 0.25], ["B", "4e", 0, 0.6882, 0.25], ["O", "8f", 0.0875, 0.2272, 0.9768], ["O", "8f", 0.0956, 0.4089, 0.7033], ["O", "8f", 0.1814, 0.0797, 0.406]], "relaxed_in": "r²SCAN", "starting_structure": "a calculated one from the Alexandria database"}, "ground_state": {"method": "r²SCAN", "program": "our DFT code", "energy_above_hull_meV_per_atom": 76, "magnetic_order": "none"}, "notes_on_the_results": {"notes": ["The rest of the states lies in shells that aren't named, such as most elements' outer s, or in no orbital, as between the atoms. At the conduction-band bottom it is so large that the named shells are a poor description. Most metals' empty p shells aren't projected on, so their neighbours' counts and shares take in part of that weight."]}, "run_times": {"this_property": ["Our DFT code, r²SCAN single point with density of states (20 atoms, 80 k-points, 891-point k-mesh for the density of states): 56 s on 16 vCPUs (Intel Xeon)."]}}